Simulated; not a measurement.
{"film": "amorphous In–Ga–Zn oxide (In:Ga:Zn = 5:1:6)", "defect": "one added H", "method": "Plane-wave PAW DFT in VASP 6.6.1, with the potentials In_d, Ga_d_GW, Zn, O and H, at 450 eV, in a periodic amorphous cell of about 72 metal atoms, made self-consistent at the one k-point (¼, ¼, ¼). Each run begins with a rough one in PBEsol, which in a charged cell gives a BRMIX warning, as it starts from neutral atoms. Every run is a single point at a structure that r²SCAN relaxed in our DFT code, in a cell that a learned potential had quenched. A defect's structure is a minimum from a search about one site. It needn't be the lowest there, nor its charge the stable one. The cell has one defect for about 100 O, and a uniform background cancels any charge. Its O are matched to the perfect film's by the least movement, which also names any vacant site, and a distance from the defect is from the nearest of that site and its H. r²SCAN and LAK are meta-GGAs, and HSE06 is a screened hybrid. A quadrupole coupling, as NMR sees it, is C_Q = eQV_zz/h, where V_zz is the largest principal value in size of the electric field gradient at the nucleus, with the atoms at rest and no spin. η is that tensor's asymmetry, from 0 to 1, and near 1 the sign of C_Q means little. Q is 2.85783 for ²H, −25.58 for ¹⁷O, 772 for ¹¹⁵In, 107 for ⁷¹Ga and 122 for ⁶⁷Zn, in mb (Pyykkö, Mol. Phys. 116, 1328, 2018), the last good to 8%. The cores are frozen, so their polarisation is left out. The atoms described are any H, any hydroxyl's O, the nearest metal to any H on metal and, where electrons are trapped, the nearby metal or pair of metals whose spheres gain most s electrons in r²SCAN. Beside an H, those must also match the metals that hold the electrons in our DFT code. If that leaves no O or no metal, the most changed one is added, which is that within 4 Å whose 1s level the defect moves most, up or down. In, Ga and Zn count as bonded to O within 2.65, 2.35 and 2.5 Å, and to H within 2.45, 2.2 and 2.25, and H to O within 1.3.", "film's_making": "The film is modelled by 7 cubic, periodic and stoichiometric cells of 162 atoms, with no surface and no hydrogen of their own. A learned potential cooled each from a melt, at 10 K/ps from 1,900 to 700 K, at no pressure. 1 more of this film's cells was dropped for beginning to crystallise. r²SCAN relaxed the cells to zero pressure, though a cube keeps a shear stress of about 1 GPa, and aged them: it put a vacancy (neutral, and +2) or a proton at each O, or a hydride beside each metal atom, relaxed, undid that and relaxed again, and kept any form that was over 0.04 eV lower with no O–O or metal–metal bond. A wider search can still find lower ones. A sputtered or ALD film isn't made so, and its structure may differ.", "known_errors": "Against PySCF's r²SCAN with all electrons in 11 small molecules, the gradients at In, Ga and Zn were on average 10 to 12% too small with the usual potentials, and 2 to 4% with semicore ones, which free the next s and p shells. With either they were about 4% too small at O, and 3% too large at H. In four cells of amorphous InGaZnO₄, semicore potentials raised In's by 10%, Ga's by 9% and Zn's by 4%. No value here is corrected for that. In five defects' cells with the usual potentials, a cutoff of 600 eV or four k-points moved an element's in r²SCAN by under 1% on average. No larger cell was tried, and no second code has repeated a film.", "lab_check": "Against seven measured couplings of Zn, Ga and O in crystalline oxides and hydroxides, r²SCAN's median miss was 20%, which misses our bar of 15%, LAK's 20% and HSE06's 18%. r²SCAN's were 20 to 26% too small at three Ga, 43% at the one Zn, and up to 17% too large at three O. With semicore potentials, which we tried afterwards, its median miss was 18%. We found none at In or H, or in a film.", "series": "Quadrupole couplings: added H atoms in amorphous In–Ga–Zn oxide (In:Ga:Zn = 5:1:6)", "cell": {"name": "cell 6, site 82", "atoms_with_no_defect": "In30 Ga6 Zn36 O90", "side_Å": 12.75, "film's_density_g/cm³": 6.14}, "charge": "+1", "hydrogen_is": "a hydroxyl", "atoms_within_4_Å_of_the_defect_or_described_below,_by_their_numbers_in_this_cell,_xyz_in_Å": "H 162: 0.00 0.00 0.00; O 80: -0.07 0.98 0.00; O 85: 0.22 -1.89 0.26; Zn 40: 0.04 1.48 1.94; Ga 34: 1.77 -1.70 -0.68; O 121: -1.88 -0.58 -1.67; O 132: 1.57 -0.40 -2.05; In 29: -1.72 1.50 -1.39; In 22: 1.50 1.89 -1.28; In 0: -1.60 -2.40 -0.62; O 134: 1.53 0.52 2.62; O 125: 3.03 -1.22 0.56; O 82: -1.83 1.24 2.48; O 135: -0.10 2.00 -2.76; Zn 44: -1.88 -0.80 2.86; Zn 69: 3.18 0.49 1.57; O 89: 3.11 1.83 0.15; O 146: -0.33 -1.84 3.16; Zn 55: 0.08 -3.18 1.85; O 84: -1.85 3.38 -0.24; Ga 30: 1.21 -0.98 3.53; O 157: 0.84 3.25 1.94; O 74: -3.72 1.42 -0.36", "about_this_form": ["The film doesn't go back once this defect is undone, so its changes include a lasting rearrangement."], "nuclei": [{"nucleus": "²H of atom 162", "is": "a hydroxyl's H", "neighbours_(and_how_many_O_each_metal_has)": "nearest O at 0.984 and 1.92 Å; its O has Zn at 2.01 Å (4 O), In at 2.21 Å (6 O), In at 2.22 Å (6 O)", "C_Q_MHz": {"r²SCAN": 0.238, "LAK": 0.237, "HSE06": 0.239}, "η": {"r²SCAN": 0.02, "LAK": 0.02, "HSE06": 0.02}}, {"nucleus": "¹⁷O of atom 80", "is": "a hydroxyl's O", "neighbours_(and_how_many_O_each_metal_has)": "Zn at 2.01 Å (4 O), In at 2.21 Å (6 O), In at 2.22 Å (6 O); H at 0.984 Å", "from_the_defect_Å": 0.98, "in_the_perfect_film": "Ga at 1.95 Å (4 O), Zn at 1.98 Å (4 O), In at 2.14 Å (5 O), In at 2.27 Å (6 O)", "moved_from_there_Å": 0.36, "in_the_perfect_film_in_r²SCAN": {"C_Q_MHz": 2.21, "η": 0.91}, "C_Q_MHz": {"r²SCAN": -5.21, "LAK": -5.51, "HSE06": -5.22}, "η": {"r²SCAN": 0.11, "LAK": 0.08, "HSE06": 0.11}}, {"nucleus": "⁶⁷Zn of atom 55", "is": "the most changed metal within 4 Å", "neighbours": "O at 1.91, 1.93, 1.95 and 2.05 Å; nearest metal Ga at 3.00 Å", "from_the_defect_Å": 3.68, "in_the_perfect_film": "O at 1.90, 1.94, 1.97 and 1.98 Å; nearest metal Ga at 3.07 Å", "moved_from_there_Å": 0.08, "in_the_perfect_film_in_r²SCAN": {"C_Q_MHz": 18.3, "η": 0.7}, "C_Q_MHz": {"r²SCAN": 20.0, "LAK": 20.3, "HSE06": 20.6}, "η": {"r²SCAN": 0.43, "LAK": 0.43, "HSE06": 0.46}}], "other_atoms_within_4_Å": {"columns": "the atom (and its neighbours), its distance from the defect in Å, C_Q in MHz in the perfect film in r²SCAN, the same here in r²SCAN, LAK and HSE06, and η here in r²SCAN", "rows": ["O 85 (InGaZn) 1.92 5.04 3.41 3.14 3.57 0.93", "Zn 40 (4 O) 2.44 -7.9 14.0 14.3 14.8 0.83", "Ga 34 (4 O) 2.55 21.1 14.6 14.6 15.3 0.12", "O 121 (In3) 2.58 4.21 4.32 3.87 4.65 0.78", "O 132 (In2GaZn2, was InGaZn2) 2.61 -2.70 -2.26 -2.13 -2.33 0.46", "In 29 (6 O) 2.67 -153 95 94 102 0.89", "In 22 (6 O, was 5 O) 2.73 43 -103 -102 -108 0.65", "In 0 (5 O) 2.95 277 263 260 279 0.78", "O 134 (GaZn2) 3.08 4.33 4.60 4.27 4.79 0.25", "O 125 (GaZn2) 3.32 5.15 4.68 4.41 4.83 0.82", "O 82 (InZn3) 3.32 -3.13 -3.30 -3.10 -3.53 0.26", "O 135 (In2Zn2) 3.41 -1.07 0.77 0.78 -0.75 0.92", "Zn 44 (4 O) 3.52 17.4 17.4 17.9 18.0 0.74", "Zn 69 (4 O) 3.58 14.7 10.6 10.8 10.6 0.83", "O 89 (In2Zn2) 3.61 1.88 -1.21 -1.11 1.30 0.96", "O 146 (GaZn2) 3.67 3.91 3.56 3.29 3.73 0.67", "O 84 (In2Zn2) 3.86 2.31 2.35 2.21 2.45 0.26", "Ga 30 (4 O) 3.86 19.2 19.8 19.9 20.9 0.76", "O 157 (Zn4) 3.88 2.59 2.58 2.46 2.66 0.40", "O 74 (In4) 3.99 1.89 1.86 1.79 1.91 0.49"]}, "run_times": ["r²SCAN ground state, with core levels and field gradients, in VASP, 2 runs (162 to 163 atoms): 634 to 707 s each on 16 vCPUs (AMD EPYC, Intel Xeon).", "LAK ground state, with core levels and field gradients, in VASP (163 atoms): 923 s on 16 vCPUs (AMD EPYC).", "HSE06 ground state, with core levels and field gradients, in VASP (163 atoms): 3,201 s on 16 vCPUs (AMD EPYC)."]}